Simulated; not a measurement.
{"series": "Ions by the loss of OMe from Hf(MeCp)ₙ(OMe), in the gas", "what_changes": "the number of MeCp ligands, n", "about": "These values are gathered from the members' own records, and the series may have further members that aren't given here. A pair of members is compared in the methods that have both. The methods disagree on it if two put it in opposite orders, each by more than any stated margin, and it's otherwise too close to tell if one is within that margin. Signs are counted likewise. A percentage is null where the mean size is within the margin. Agreement between methods doesn't show that they're right.", "quantities": [{"quantity": "the threshold at 0 K of dissociative attachment, with the electron on what is lost, in eV", "methods_and_checks": ["A threshold is the least energy that an electron has to bring for the parts at rest, with no barrier or resonance calculated, and a negative one means that the step gives out energy. Single points in PySCF, in a triple-zeta basis with diffuse functions (quadruple zeta for CCSD(T)), on ωB97X-D3(BJ) structures, with a shared spin–orbit shift and, unless the value is vertical, zero-point energy. A member may never have been made. Each ion has the lowest form that any start reached. Other isomers weren't searched for, and may lie lower. Thresholds of attachment aren't checked against measurements."], "members": [{"member": "e⁻ + Hf(OMe) → Hf + OCH3⁻", "note": "One determinant may give only part of the spin–orbit lowering of the free Hf, so thresholds that produce it may be too high.", "ωB97M-V": 3.69, "PBE0-D3(BJ)": 3.7, "r²SCAN-D4": 3.73, "B2GP-PLYP-D3(BJ)": 3.8, "CCSD(T)": 3.79}, {"member": "e⁻ + Hf(MeCp)2(OMe) → Hf(MeCp)2 + OCH3⁻", "note": "The singlet of Hf(MeCp)2 lies too close to its triplet to be sure of its spin.", "ωB97M-V": 3.66, "PBE0-D3(BJ)": 3.5, "r²SCAN-D4": 3.54, "B2GP-PLYP-D3(BJ)": 3.7}], "agreement": {"margin": 0.05, "all methods": {"on_each_member's_sign": {"agree": 2, "disagree": 0}, "on_each_pair's_order": {"agree": 0, "disagree": 0, "too_close_to_tell": 1}}, "PBE0-D3(BJ) against ωB97M-V": {"on_each_member's_sign": {"agree": 2, "disagree": 0}, "on_each_pair's_order": {"agree": 0, "disagree": 0, "too_close_to_tell": 1}, "mean_difference": -0.075, "mean_absolute_difference_as_percent_of_the_mean_size": 2.3, "mean_absolute_difference_in_changes_between_members_as_percent_of_their_mean_size": null}, "r²SCAN-D4 against ωB97M-V": {"on_each_member's_sign": {"agree": 2, "disagree": 0}, "on_each_pair's_order": {"agree": 0, "disagree": 0, "too_close_to_tell": 1}, "mean_difference": -0.04, "mean_absolute_difference_as_percent_of_the_mean_size": 2.2, "mean_absolute_difference_in_changes_between_members_as_percent_of_their_mean_size": null}, "B2GP-PLYP-D3(BJ) against ωB97M-V": {"on_each_member's_sign": {"agree": 2, "disagree": 0}, "on_each_pair's_order": {"agree": 0, "disagree": 0, "too_close_to_tell": 1}, "mean_difference": 0.075, "mean_absolute_difference_as_percent_of_the_mean_size": 2.0, "mean_absolute_difference_in_changes_between_members_as_percent_of_their_mean_size": null}}}, {"quantity": "the threshold at 0 K of dissociative ionisation, in eV", "methods_and_checks": ["A threshold is the least energy that an electron has to bring for the parts at rest, with no barrier or resonance calculated, and a negative one means that the step gives out energy. Single points in PySCF, in a triple-zeta basis with diffuse functions (quadruple zeta for CCSD(T)), on ωB97X-D3(BJ) structures, with a shared spin–orbit shift and, unless the value is vertical, zero-point energy. A member may never have been made. Each ion has the lowest form that any start reached. Other isomers weren't searched for, and may lie lower. The check that follows covers only the members that are marked as within it. On 16 measured thresholds of dissociative ionisation (of halomethanes, three hydrides and three carbonyls), ωB97M-V is off by a mean of 0.25 eV (2.1%), which passes the limit of 3% that was set beforehand, as do its trends."], "members": [{"member": "e⁻ + Hf(OMe) → Hf⁺ + OCH3 + 2 e⁻", "note": "In ωB97M-V, Hf⁺ is a mixture of spins (⟨S²⟩ is 0.91, against 0.75 for a pure doublet), and no energy is corrected for that. One determinant may give only part of the spin–orbit lowering of the free Hf⁺, so thresholds that produce it may be too high.", "ωB97M-V": 11.6, "PBE0-D3(BJ)": 11.65, "r²SCAN-D4": 11.66, "B2GP-PLYP-D3(BJ)": 11.8, "CCSD(T)": 11.76}, {"member": "e⁻ + Hf(MeCp)2(OMe) → Hf(MeCp)2⁺ + OCH3 + 2 e⁻", "ωB97M-V": 10.18, "PBE0-D3(BJ)": 10.0, "r²SCAN-D4": 10.13, "B2GP-PLYP-D3(BJ)": 10.32}], "agreement": {"margin": 0.05, "all methods": {"on_each_member's_sign": {"agree": 2, "disagree": 0}, "on_each_pair's_order": {"agree": 1, "disagree": 0}}, "PBE0-D3(BJ) against ωB97M-V": {"on_each_member's_sign": {"agree": 2, "disagree": 0}, "on_each_pair's_order": {"agree": 1, "disagree": 0}, "mean_difference": -0.065, "mean_absolute_difference_as_percent_of_the_mean_size": 1.1, "mean_absolute_difference_in_changes_between_members_as_percent_of_their_mean_size": 16.2}, "r²SCAN-D4 against ωB97M-V": {"on_each_member's_sign": {"agree": 2, "disagree": 0}, "on_each_pair's_order": {"agree": 1, "disagree": 0}, "mean_difference": 0.005, "mean_absolute_difference_as_percent_of_the_mean_size": 0.5, "mean_absolute_difference_in_changes_between_members_as_percent_of_their_mean_size": 7.7}, "B2GP-PLYP-D3(BJ) against ωB97M-V": {"on_each_member's_sign": {"agree": 2, "disagree": 0}, "on_each_pair's_order": {"agree": 1, "disagree": 0}, "mean_difference": 0.17, "mean_absolute_difference_as_percent_of_the_mean_size": 1.6, "mean_absolute_difference_in_changes_between_members_as_percent_of_their_mean_size": 4.2}}}]}